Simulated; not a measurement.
{"formula": "Y5SnTe4", "space_group": "I4/m", "property": "plasma frequency and Fermi velocity", "method": {"name": "r²SCAN+rVV10", "program": "The DFT code and BoltzTraP2 26.3.1", "known_error": "In our tests on 28 metals, its plasma frequencies missed the measured ones by 13% in the median and were mostly too high, most of all in the magnets Fe and FeSn, at 1.7 and 2.6 times the measured."}, "notes": ["BoltzTraP2 interpolated the bands from 741 irreducible k-points. The sums over the Fermi surface are at 300 K, without spin–orbit coupling. The plasma frequency is Drude's, unscreened. All electrons are taken to have one mean free path λ, which isn't calculated. Correlations that make electrons heavier are left out."], "structure": {"cell": {"a": 9.751, "c": 6.15}, "sites": [["Y", "2a", 0, 0, 0], ["Y", "8h", 0.2098, 0.4009, 0], ["Sn", "2b", 0, 0, 0.5], ["Te", "8h", 0.0967, 0.697, 0]], "relaxed_in": "r²SCAN+rVV10", "starting_structure": "a calculated one from the Alexandria database"}, "values": {"plasma_frequency_eV": 4.21, "rms_fermi_velocity_1e5_m_per_s": 6.67, "resistivity_times_mean_free_path_1e-16_ohm_m2": 19.5, "lowest_plasma_frequency_eV": 4.0, "highest_plasma_frequency_eV": 4.6, "resistivity_times_mean_free_path_along_best_axis_1e-16_ohm_m2": 16.6, "resistivity_times_mean_free_path_along_worst_axis_1e-16_ohm_m2": 21.3}, "ground_state": {"method": "r²SCAN+rVV10", "program": "dft", "energy_above_hull_meV_per_atom": 4, "magnetic_order": "none"}, "notes_on_the_results": {"notes": ["The plasma frequency is 4.00 eV in the ab plane and 4.60 along c, with a root mean square of 4.21. On their own k-mesh, these sums have 0.45 states per eV and atom at the Fermi level.", "The resistivity times λ is 21.3 × 10⁻¹⁶ Ω m² in the ab plane and 16.6 along c, with a harmonic mean of 19.5."]}, "run_times": {"this_property": ["r²SCAN+rVV10 single point with band energies, 4 runs (10 atoms, 160 k-points): from 12 s (bands at 112 k-points) to 35 s (bands at 320 k-points) on 16 vCPUs (AMD EPYC), summing to 85 s.", "BoltzTraP2, band interpolation and Boltzmann transport, 4 runs (10 atoms, 5 bands): from 5 s (42 irreducible k-points) to 7 s (741 irreducible k-points) on 4 vCPUs, summing to 22 s.", "r²SCAN+rVV10 single point with band energies, 3 runs (10 atoms, 160 k-points): from 22 s (bands at 320 k-points) to 36 s (bands at 741 k-points) on 16 vCPUs (AMD EPYC), summing to 83 s.", "Together these used 46 vCPU-minutes."]}}